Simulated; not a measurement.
{"property": "hyperfine couplings of a paramagnetic defect, as ESR and ENDOR would see them", "host": "α-Al₂O₃", "formula": "Al2O3", "defect": "Zn on a site of Al next to Zr on a site of Al", "symbol": "Zn_Al–Zr_Al", "charge": 1, "spin_S": "1/2", "method": "Every coupling is calculated by DFT, and not measured, in the plane-wave PAW program VASP 6.6.1 (a patched build), with the tensors as in Szász, Hornos, Marsman and Gali (Phys. Rev. B 88, 075202). Each is under its method's name: the screened hybrid HSE06; DD-PBE0, an unscreened hybrid with a share of 1/ε∞ = 0.322 of exact exchange (with ε∞ from r²SCAN in our DFT code); the meta-GGA r²SCAN; or the GGA PBEsol. With less exact exchange a trapped carrier tends to spread further. The cell has 190 sites, on r²SCAN's lattice from our DFT code, with the Γ point alone, a cutoff of 400 eV and the PAW files Al_GW, O, Zn_GW and Zr_sv_GW. The starting structure and the spin came from an earlier search over sites, shapes and spins, in r²SCAN and HSE06 in our DFT code. HSE06 relaxed it at that spin, aiming at forces under 0.05 eV/Å. Each method was then made self-consistent at that one structure and spin, from HSE06's orbitals. The contact term includes VASP's perturbative term for the core's polarisation at O, which VASP finds with a GGA's potential in every method. It leaves out the frozen core's polarisation at Al, Zn and Zr. The calculation is scalar-relativistic, with no spin–orbit coupling, and so has no g shift and no orbital term. It has no vibrations either. Nuclear spins, moments and abundances are from EasySpin's table, after Stone (IAEA INDC(NDS)-0658 and 0650). For Zn the quadrupole moment is from Stone's later table (INDC(NDS)-0833).", "lab_check": "For nuclei other than transition-metal guests' own, the method passed its check against 73 measured couplings of 45 centres: HSE06's median error in a coupling's size was 7%, with 65 within 30%. DD-PBE0's was 7%, r²SCAN's 10% and PBEsol's 19%. HSE06's median error in 16 measured quadrupole couplings' sizes was 8%, and 58 of 71 centres had the point group of their source's model. Signs weren't checked, and many of the measured values were read from abstracts or from others' tables. Another 8 measured centres have no finished calculation.", "known_error": "In tests in HSE06 on a few centres, the largest coupling of the atom with the most spin changed by up to 7% in a cell twice as large (5 centres, in SiC, AlN, Si₃N₄ and HfO₂), by up to 3% with a higher cutoff and finer grids (9 centres), and by under 1% when relaxed further (10). In the first two of those tests, weaker couplings changed by up to 11% and 6%. All of those were at the Γ point. For five more centres in smaller cells of InGaZnO₄, In₂O₃ and ZnO, three of them at a mean-value point, the higher cutoff and finer grids changed none by over 4%. In narrower gaps the spin reaches further, and the errors are larger: for Se⁺ in Si, in PBEsol, 512 sites on a mesh changed the nearest Si's coupling by about 20%, and a weaker one by over a factor of two. Each PAW file was tested on a few small radicals or free ions, against all-electron X2C in PySCF in the same functional, with the coupling's operator by our own code. Each isotope below has VASP's error in a for the worst test with s-like spin, and for the worst with pure p or d spin, whose a comes from polarisation alone, where there was such a test. Those errors are percentages of the all-electron HSE06 value, and a positive one lies on the side away from zero. With p or d spin, much of r²SCAN's and PBEsol's difference from HSE06 in a is this error in the core's treatment, so b and the atoms' spins compare the functionals more fairly. The field gradients weren't tested in that way. Quadrupole couplings of B, Zn, Ga, Ge and In may be somewhat off. Searching 61 defects again, with three times the random moves, found a lower state at 7 of their 183 stable charges (4%).", "definitions": "Couplings are for H = S·A·I, with the state's whole spin S, and include the sign of the isotope's magnetic moment. The isotropic part a is the contact term. The axial part b is half of the dipolar principal value of largest size, so an axial tensor has a + 2b along its axis and a − b across it. At g = 2, 28.0 MHz splits a line by 1 mT. Vzz is the electric field gradient's principal value of largest size, and η is |Vxx − Vyy|/|Vzz|. In the methods other than HSE06, b and Vzz are from the principal values whose axes lie nearest to HSE06's. An atom's spin is the net spin, in electrons, of all the space that is nearer to it than to any other atom, so a vacancy's is shared among its neighbours. The parts by angular momentum are those within its PAW sphere, which misses much of a diffuse orbital and can take in some of a neighbour's. Places are in Å from the defect's middle. They and the axes are in the Cartesian frame of the primitive cell below. A small v is a vacancy.", "notes": ["The a of Zn is rough here, as it leaves out the core's polarisation. VASP's term for that is 16% of it in r²SCAN and 30% of it in PBEsol.", "The quadrupole coupling of Al may be somewhat too small, through its PAW file.", "A small a of Zr is rough, and wasn't used in finding the point group. The couplings were calculated with VASP's fine grid doubled. "], "structure_in_HSE06": {"in_words": "One Zr lies on a 6-fold site of Al, with 6 O at 1.96 to 2.19 Å. One Zn lies on a 6-fold site of Al, with 6 O at 1.88 to 2.41 Å. Those two atoms are 2.86 Å apart.", "atoms_as_element_x_y_z_spin": ["Zr 1.17 -0.69 -0.45 0.00", "Zn -1.17 0.69 0.45 0.02", "O -1.96 2.29 1.03 0.02", "O -2.16 -0.84 1.03 0.02", "O 0.62 0.56 1.13 0.01", "O -0.61 -0.63 -1.26 0.01", "O 2.24 0.82 -1.18 0.00", "O 2.05 -2.32 -1.18 0.00", "O 0.50 -2.04 1.06 0.00", "O 2.77 -0.70 1.05 0.00", "O -0.44 1.93 -1.22 0.02", "O -2.80 0.63 -1.33 0.68"]}, "spin_on_all_atoms_by_element": {"HSE06": {"Al": -0.02, "O": 1.0, "Zn": 0.02, "Zr": 0.0}, "DD-PBE0": {"Al": -0.02, "O": 1.0, "Zn": 0.02, "Zr": 0.0}, "r²SCAN": {"Al": -0.02, "O": 0.98, "Zn": 0.04, "Zr": 0.0}, "PBEsol": {"Al": -0.01, "O": 0.96, "Zn": 0.05, "Zr": 0.0}}, "isotopes": {"⁶⁷Zn": {"I": "5/2", "γ/2π_MHz/T": 2.669, "Q_barn": 0.122, "natural_abundance_percent": 4.1, "tests_on_radicals": {"with s-like spin": {"all_electron_a_in_HSE06_MHz": 577, "VASP's_error_percent": {"HSE06": -2, "r²SCAN": -1, "PBEsol": 0}}, "VASP's_error_in_b_in_HSE06_percent": 3}}, "⁹¹Zr": {"I": "5/2", "γ/2π_MHz/T": -3.975, "Q_barn": -0.176, "natural_abundance_percent": 11.22, "tests_on_radicals": {"with pure d spin": {"all_electron_a_in_HSE06_MHz": 241, "VASP's_error_percent": {"HSE06": 16, "r²SCAN": 58}}, "with s-like spin": {"all_electron_a_in_HSE06_MHz": -255, "VASP's_error_percent": {"HSE06": -12, "r²SCAN": -9, "PBEsol": -10}}, "VASP's_error_in_b_in_HSE06_percent": 0}}, "¹⁷O": {"I": "5/2", "γ/2π_MHz/T": -5.774, "Q_barn": -0.0256, "natural_abundance_percent": 0.038, "tests_on_radicals": {"with s-like spin": {"all_electron_a_in_HSE06_MHz": -275, "VASP's_error_percent": {"HSE06": 3, "r²SCAN": 15, "PBEsol": 6}}, "with pure p spin": {"all_electron_a_in_HSE06_MHz": -58.8, "VASP's_error_percent": {"HSE06": 5, "r²SCAN": 69, "PBEsol": 19}}, "VASP's_error_in_b_in_HSE06_percent": 2}}, "²⁷Al": {"I": "5/2", "γ/2π_MHz/T": 11.103, "Q_barn": 0.1466, "natural_abundance_percent": 100.0, "tests_on_radicals": {"with s-like spin": {"all_electron_a_in_HSE06_MHz": 640, "VASP's_error_percent": {"HSE06": -1, "r²SCAN": -5, "PBEsol": 0}}, "with pure p spin": {"all_electron_a_in_HSE06_MHz": -118, "VASP's_error_percent": {"HSE06": 4, "r²SCAN": 11, "PBEsol": -4}}, "VASP's_error_in_b_in_HSE06_percent": 0}}}, "about_the_shells": "No symmetry was imposed on the runs. The approximate point group has those of the crystal's operations that keep the nearby atoms within 0.07 Å (0.2 Å in a flexible network, if its bonds match), and the main spins and their couplings within 15%, in HSE06 or on a mesh if one was run. Spins and tensors are averaged over it, since the supercell and its k-point often have less symmetry than the defect. Where they split like nuclei by more than that, the group found is too low. A shell is the nuclei of one element that lie about as far from the defect's middle and whose principal values match within about 5% of the largest, by symmetry or by chance. Its values are their mean, and its place, neighbours and axis are those of one of them. Only the defect's own atoms, those with the most spin and the most strongly coupled are given, and none that lies nearly as close to the defect's image in the next cell. The values are for one frozen structure, whose spin can be gathered on fewer atoms than ESR finds. A real centre that hops or tunnels between like distortions shows their average, and one on another of the host's sites may differ.", "approximate_point_group": "C1", "shells": [{"nucleus": "⁶⁷Zn", "count": 1, "role": "the defect's own", "place_Å": "-1.17 0.69 0.45", "from_the_nearest_atom_with_the_most_spin_Å": 2.41, "neighbours": "5 O at 1.88 to 2.23 Å", "spin_on_each_atom": {"HSE06": 0.021, "DD-PBE0": 0.017, "r²SCAN": 0.041, "PBEsol": 0.05}, "spin_in_its_sphere_in_HSE06": {"s": -0.004, "p": -0.005, "d": 0.029}, "isotropic_a_MHz": {"HSE06": -17.6, "DD-PBE0": -17.5, "r²SCAN": -18.6, "PBEsol": -11.4}, "axial_b_MHz": {"HSE06": 3.18, "DD-PBE0": 2.76, "r²SCAN": 5.14, "PBEsol": 5.81}, "principal_values_in_HSE06_MHz": [-22.2, -19.4, -11.3], "axis_of_b_in_HSE06": "0.74 -0.02 0.67", "quadrupole_coupling_eQVzz/h_MHz": {"HSE06": 25.8, "DD-PBE0": 25.9, "r²SCAN": 26.3, "PBEsol": 25.9}, "η_in_HSE06": 0.39}, {"nucleus": "⁹¹Zr", "count": 1, "role": "the defect's own", "place_Å": "1.17 -0.69 -0.45", "from_the_nearest_atom_with_the_most_spin_Å": 4.28, "neighbours": "6 O at 1.96 to 2.19 Å", "spin_on_each_atom": {"HSE06": -0.001, "DD-PBE0": -0.001, "r²SCAN": -0.001, "PBEsol": -0.001}, "spin_in_its_sphere_in_HSE06": {"d": -0.001}, "isotropic_a_MHz": {"HSE06": 0.15, "DD-PBE0": 0.0, "r²SCAN": 0.27, "PBEsol": 0.36}, "axial_b_MHz": {"HSE06": -0.3, "DD-PBE0": -0.22, "r²SCAN": -0.54, "PBEsol": -0.79}, "principal_values_in_HSE06_MHz": [0.52, -0.46, 0.39], "axis_of_b_in_HSE06": "0.68 0.27 0.69", "quadrupole_coupling_eQVzz/h_MHz": {"HSE06": -32.8, "DD-PBE0": -32.9, "r²SCAN": -32.8, "PBEsol": -32.6}, "η_in_HSE06": 0.36}, {"nucleus": "¹⁷O", "count": 1, "role": "the one with the most spin in HSE06", "place_Å": "-2.80 0.63 -1.33", "neighbours": "3 Al at 1.86 to 2.02 Å", "spin_on_each_atom": {"HSE06": 0.677, "DD-PBE0": 0.729, "r²SCAN": 0.567, "PBEsol": 0.474}, "spin_in_its_sphere_in_HSE06": {"s": 0.011, "p": 0.566}, "isotropic_a_MHz": {"HSE06": -47.5, "DD-PBE0": -54.2, "r²SCAN": -76.4, "PBEsol": -22.9}, "core's_part_of_a_in_HSE06_MHz": 90.5, "axial_b_MHz": {"HSE06": -107, "DD-PBE0": -115, "r²SCAN": -91.2, "PBEsol": -74.5}, "principal_values_in_HSE06_MHz": [-262, 60.0, 59.8], "axis_of_b_in_HSE06": "0.56 0.31 0.76", "quadrupole_coupling_eQVzz/h_MHz": {"HSE06": -11.7, "DD-PBE0": -12.8, "r²SCAN": -9.5, "PBEsol": -7.48}, "η_in_HSE06": 0.29}, {"nucleus": "¹⁷O", "count": 1, "place_Å": "-4.23 0.76 -3.28", "from_the_nearest_atom_with_the_most_spin_Å": 2.42, "neighbours": "4 Al at 1.88 to 2.04 Å", "spin_on_each_atom": {"HSE06": 0.189, "DD-PBE0": 0.168, "r²SCAN": 0.195, "PBEsol": 0.194}, "spin_in_its_sphere_in_HSE06": {"s": 0.005, "p": 0.167}, "isotropic_a_MHz": {"HSE06": -27.7, "DD-PBE0": -29.7, "r²SCAN": -33.5, "PBEsol": -16.2}, "core's_part_of_a_in_HSE06_MHz": 27.2, "axial_b_MHz": {"HSE06": -32.6, "DD-PBE0": -29.5, "r²SCAN": -32.8, "PBEsol": -31.2}, "principal_values_in_HSE06_MHz": [-92.8, 4.92, 4.77], "axis_of_b_in_HSE06": "0.61 -0.15 0.78", "quadrupole_coupling_eQVzz/h_MHz": {"HSE06": -1.59, "DD-PBE0": -1.33, "r²SCAN": -1.56, "PBEsol": -1.48}, "η_in_HSE06": 0.69}, {"nucleus": "²⁷Al", "count": 1, "place_Å": "-3.59 2.15 -2.04", "from_the_nearest_atom_with_the_most_spin_Å": 1.86, "neighbours": "6 O at 1.82 to 2.00 Å", "spin_on_each_atom": {"HSE06": -0.008, "DD-PBE0": -0.009, "r²SCAN": -0.007, "PBEsol": -0.004}, "spin_in_its_sphere_in_HSE06": {"s": -0.003, "p": -0.005, "d": -0.001}, "isotropic_a_MHz": {"HSE06": -26.7, "DD-PBE0": -27.9, "r²SCAN": -22.3, "PBEsol": -18.1}, "axial_b_MHz": {"HSE06": 1.13, "DD-PBE0": 1.22, "r²SCAN": 0.85, "PBEsol": 0.76}, "principal_values_in_HSE06_MHz": [-28.1, -27.5, -24.4], "axis_of_b_in_HSE06": "-0.51 0.69 -0.52", "quadrupole_coupling_eQVzz/h_MHz": {"HSE06": -2.85, "DD-PBE0": -2.85, "r²SCAN": -2.88, "PBEsol": -3.16}, "η_in_HSE06": 0.65}, {"nucleus": "²⁷Al", "count": 1, "place_Å": "-3.57 -0.79 -0.26", "from_the_nearest_atom_with_the_most_spin_Å": 1.93, "neighbours": "6 O at 1.85 to 1.96 Å", "spin_on_each_atom": {"HSE06": -0.005, "DD-PBE0": -0.005, "r²SCAN": -0.005, "PBEsol": -0.003}, "spin_in_its_sphere_in_HSE06": {"s": -0.002, "p": -0.003, "d": -0.001}, "isotropic_a_MHz": {"HSE06": -14.6, "DD-PBE0": -15.4, "r²SCAN": -13.4, "PBEsol": -11.3}, "axial_b_MHz": {"HSE06": 0.87, "DD-PBE0": 0.93, "r²SCAN": 0.63, "PBEsol": 0.58}, "principal_values_in_HSE06_MHz": [-15.5, -15.4, -12.8], "axis_of_b_in_HSE06": "0.34 0.73 -0.59", "quadrupole_coupling_eQVzz/h_MHz": {"HSE06": 4.06, "DD-PBE0": 4.34, "r²SCAN": 3.36, "PBEsol": 2.98}, "η_in_HSE06": 0.75}, {"nucleus": "¹⁷O", "count": 1, "place_Å": "-0.44 1.93 -1.22", "from_the_nearest_atom_with_the_most_spin_Å": 2.7, "neighbours": "3 Al at 1.86 to 1.94 Å and 1 Zn at 2.20 Å", "spin_on_each_atom": {"HSE06": 0.025, "DD-PBE0": 0.022, "r²SCAN": 0.029, "PBEsol": 0.032}, "spin_in_its_sphere_in_HSE06": {"s": 0.001, "p": 0.023}, "isotropic_a_MHz": {"HSE06": -4.25, "DD-PBE0": -4.69, "r²SCAN": -5.17, "PBEsol": -3.18}, "core's_part_of_a_in_HSE06_MHz": 3.63, "axial_b_MHz": {"HSE06": -4.65, "DD-PBE0": -4.37, "r²SCAN": -5.18, "PBEsol": -5.34}, "principal_values_in_HSE06_MHz": [-13.6, 0.49, 0.3], "axis_of_b_in_HSE06": "0.76 0.62 -0.20", "quadrupole_coupling_eQVzz/h_MHz": {"HSE06": 2.58, "DD-PBE0": 2.6, "r²SCAN": 2.39, "PBEsol": 2.28}, "η_in_HSE06": 0.27}, {"nucleus": "²⁷Al", "count": 1, "place_Å": "-1.16 0.68 -2.51", "from_the_nearest_atom_with_the_most_spin_Å": 2.02, "neighbours": "6 O at 1.85 to 2.02 Å", "spin_on_each_atom": {"HSE06": -0.005, "DD-PBE0": -0.005, "r²SCAN": -0.004, "PBEsol": -0.003}, "spin_in_its_sphere_in_HSE06": {"s": -0.001, "p": -0.002, "d": -0.001}, "isotropic_a_MHz": {"HSE06": -9.06, "DD-PBE0": -9.39, "r²SCAN": -8.37, "PBEsol": -7.81}, "axial_b_MHz": {"HSE06": 0.8, "DD-PBE0": 0.87, "r²SCAN": 0.58, "PBEsol": 0.49}, "principal_values_in_HSE06_MHz": [-10.0, -9.68, -7.47], "axis_of_b_in_HSE06": "0.85 0.02 -0.52", "quadrupole_coupling_eQVzz/h_MHz": {"HSE06": 4.04, "DD-PBE0": 4.24, "r²SCAN": 3.51, "PBEsol": 3.3}, "η_in_HSE06": 0.65}], "agreement_between_methods": {"about": "Each is against HSE06. The overlap is 1 − Σ|s − s′|/Σ(|s| + |s′|) over all atoms, and is 1 where their spins are the same. The counts and the mean are over the shells above that have a principal value of 5 MHz or more in HSE06, and the mean is of the changes' sizes, in the principal value whose axis lies nearest to that of HSE06's largest.", "DD-PBE0": {"overlap_of_the_atoms'_spins": 0.95, "shells_with_the_same_sign_of_a": "7 of 7", "same_strongest_shell": true, "mean_change_in_the_largest_principal_value_percent": 5}, "r²SCAN": {"overlap_of_the_atoms'_spins": 0.89, "shells_with_the_same_sign_of_a": "7 of 7", "same_strongest_shell": true, "mean_change_in_the_largest_principal_value_percent": 11}, "PBEsol": {"overlap_of_the_atoms'_spins": 0.8, "shells_with_the_same_sign_of_a": "7 of 7", "same_strongest_shell": true, "mean_change_in_the_largest_principal_value_percent": 19}}, "host_crystal": {"space_group": "R-3c", "primitive_cell_Å": ["-4.7596 0.0000 0.0000", "2.3798 -4.1219 0.0000", "-2.3798 1.3740 4.3321"], "supercell_matrix": [[-2, -3, -1], [0, 2, -1], [3, 0, -1]], "nearest_image_Å": 12.7}, "run_times": ["a rough start in PBEsol or PBEsol+U, an HSE06 relaxation, and the couplings in HSE06 and then in the three other methods, in VASP (190 atoms): 6,132 s on 16 vCPUs (AMD EPYC)."]}